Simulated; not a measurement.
{"formula": "In2Ge2O7", "space_group": "Fd-3m", "property": "point defect", "of": {"defect": "Sn on In's site"}, "method": {"name": "HSE06 supercell at one k-point, with the atoms held where r²SCAN left them after a search in PBEsol, and corrected for its size", "program": "VASP 6.6.1, with our DFT code for the band gap and the permittivities, and pydefect 0.10.1 for the correction", "known_error": "Twenty donors' levels were 0.13 eV from measured ones on average, but the eight deeper than 0.1 eV were 0.3 off and the worst 1.2."}, "notes": ["Charges from +1 to −1 were calculated, in a supercell of 88 atoms whose images lie 9.7 Å apart. There, at one mean-value k-point, away from Γ, VASP relaxed eleven defect structures with PBEsol, and then, with r²SCAN, the best at each charge that the defect held. A relaxation stops, often at its first step in the second functional, once it is predicted to gain under 4 meV more in the first or 8 meV in the second, and that gain is counted. One that runs out of steps may have up to 50 meV left. The size correction (after Kumagai and Oba) uses a static permittivity of 19.8.", "Only the nearest neighbours are listed, so longer bonds may be left out.", "The remaining notes are on the crystal's structure and ground state.", "The gap of an oxide of Zn, Cd, In or tetravalent Sn in r²SCAN is often half the real one."], "caution": "Some of these results are doubtful; see the notes after them.", "values": {"host_band_gap_eV": 3.09, "stable_charges": [1, 0], "further_charges_may_be_stable": true, "transition_levels": [{"charges": "+1/0", "above_valence_band_eV": 3.09, "below_conduction_band_eV": 0.0, "kind": "shallow donor"}]}, "structure": {"origin_choice": 2, "cell": {"a": 9.738}, "sites": [["In", "16c", 0, 0, 0], ["Ge", "16d", 0.5, 0.5, 0.5], ["O", "8a", 0.125, 0.125, 0.125], ["O", "48f", 0.4214, 0.125, 0.125]], "relaxed_in": "r²SCAN", "starting_structure": "a calculated one from the Materials Project"}, "ground_state": {"method": "r²SCAN", "program": "our DFT code", "energy_above_hull_meV_per_atom": 0, "magnetic_order": "none"}, "notes_on_the_results": {"notes": ["VASP then ran HSE06 on two of the defect's structures and on the perfect cell, with the atoms held. Those are the states that were stable in r²SCAN or might become so, and the hybrid hasn't tested any other charge. The valence-band top is the perfect cell's highest level, moved by r²SCAN's step from its k-point to the true top, and the gap of 3.1 eV is HSE06's by our DFT code.", "As the Fermi level rises through the gap, the defect's charge goes from +1 to 0. (+1/0) is shallow: no deeper state of its electron was found, and a hydrogen-like model with a calculated band mass of 0.23 free-electron masses binds it by under 0.01 eV. No negative state was found to be stable in the gap (but no starting structure put a second electron into the first one's distortion).", "Counting from the valence-band top, the study from r²SCAN's energies, in the same gap, has (+1/0) at 3.02 eV. That study's energy at a charge of 0 isn't plain r²SCAN's, whose self-interaction tends to spread a carrier. The trapped electron's energy is taken from its orbital, as calculated in the same structure without that carrier. Not all of that study's levels are settled.", "At a charge of +1, it has 8 O at 2.04 to 2.35 Å, where In had 8 O at 2.11 to 2.40 Å.", "At a charge of −1 the extra electrons spread widely from each of the search's usual starting structures that settled in PBEsol, whose conduction band lies too low. So four distorted starting structures were relaxed again at a k-point where that band lies 1.35 eV higher. The lowest structure that kept those electrons localised was relaxed in r²SCAN at the usual k-point, and kept them there too.", "A shallow level's depth isn't the hybrid's own, since the model takes its mass and permittivity from the study in r²SCAN. HSE06 often makes so wide a gap too narrow, by a few tenths of an eV or, in the widest, by over 2 eV, so levels may lie further from one edge or both than is given, and one just inside the true gap may be missed."]}, "run_times": {"this_property": ["Our DFT code, r²SCAN single point (22 atoms, 4×4×4 k-mesh): 5 s on 4 vCPUs (AMD EPYC 9R45).", "Our DFT code, HSE06 single point with band energies (22 atoms, 4×4×4 k-mesh, bands at 1 k-point): 37 s on 16 vCPUs (AMD EPYC).", "Our DFT code, r²SCAN single point with band energies (22 atoms, 5×5×5 k-mesh, bands at 4 k-points): 7 s on 4 vCPUs (AMD EPYC 9R45).", "Our DFT code, r²SCAN DFPT Γ-point phonons, permittivity and Born charges with their ground state (22 atoms, 4×4×4 k-mesh, further k-points of its own for the field's response): 2.2 min on 4 vCPUs (Intel Xeon).", "pydefect, finite-size charge corrections, 16 runs: 2 to 5 s each on 4 vCPUs, summing to 47 s.", "Its runs, timed or not, include those on the perfect crystal, and the semilocal search for the defect's structures."]}}